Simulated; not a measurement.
{"material": "amorphous Hf₅₀Si₅₀ oxide", "family": "amorphous high-κ oxides", "design": {"base": "Hf", "second": "Si", "second_percent": 50, "third": null, "third_percent": 0, "fourth": null, "fourth_percent": 0, "nitrogen": 0}, "nominal_atomic_percent": {"Hf": 16.67, "O": 66.67, "Si": 16.67}, "method": "One cell of this glass, which learned potentials quenched from the melt and DFT then relaxed. One cell's values scatter about the glass's. Springs kept the hot anions from pairing. So fast a quench leaves more disorder than a real glass has, and the composition may really crystallise or unmix. VASP then calculated the cells in r²SCAN+rVV10 at one k-point, without spin. A cell counts as relaxed if no force is over 0.15 eV/Å. A learned potential proposes how the ions follow a strain or a field, and directions in which it slides are pinned. That can leave one cell's modulus a fifth too high. The moduli are Voigt's averages, an upper bound. Neighbours are counted within 1.32 times the cation's usual distance to its three nearest anions, and their means are over the cations. The mean bond length averages each kind of bond's median. The formation energy is from the elements' crystals and molecules, whose runs had their own cutoff and k-meshes, with no correction. The electrons' responses are plain r²SCAN's. The spectrum is of independent electrons on a finer mesh, with the empty bands raised by HSE06's shift. Tauc's line is fitted where α is 30,000 to 200,000 per cm, and no gap is given where it ends well below the cells' lowest transitions. The index is at 633 nm, from ε∞ in a finite field, with that spectrum's dispersion.", "check_against_measurements": {"summary": "Against measurements on dense films and bulk glasses of oxides and oxynitrides, this method's mean error, and its root-mean-square error in a change, were: density 1% low and 5% (45 cases); Young's modulus 18% low and 21% (29 cases); index 1% high and 3% (34 cases); dielectric constant κ 3% low and 37% (76 cases); Tauc gap 13% low and 23% (31 cases, and 1 with no value). Over amorphous materials of all sorts, they were 1% high and 2% for 50 bond lengths, and 1% high and 13% for 53 coordination numbers. No formation energy or thermal conductivity was compared.", "properties": {"density": {"bar": "met", "least_change_taken_as_resolved": "12%"}, "Young's modulus": {"bar": "missed, with an error in a change of 21% (23% among films), against a bar of 11% and 64% for predicting no change", "least_change_taken_as_resolved": "26%"}, "refractive index": {"bar": "missed, with an error in a change of 4.1% among films, against a bar of 3.5% and 19% for predicting no change", "least_change_taken_as_resolved": "7%"}, "dielectric constant κ": {"bar": "missed, with an error in a change of 37% (45% among films), against a bar of 15% and 90% for predicting no change", "least_change_taken_as_resolved": "57%"}, "Tauc gap": {"bar": "missed, with an error in a change of 23%, against a bar of 9% and 39% for predicting no change", "least_change_taken_as_resolved": "26%"}, "mean bond length": {"bar": "missed, with an error in a change of 2.7% among films, against a bar of 2% and 22% for predicting no change", "least_change_taken_as_resolved": "4%"}, "mean coordination number": {"bar": "missed, with an error in a change of 13% (15% among films), against a bar of 10% and 69% for predicting no change", "least_change_taken_as_resolved": "17%"}}}, "atoms_in_the_cell": {"Hf": 17, "O": 68, "Si": 17}, "density_g_per_cm3": 5.45, "youngs_modulus_gpa": 69.421, "mean_coordination": 4.882, "mean_bond_length_angstrom": 1.889, "formation_energy_ev_per_atom": -3.287, "bulk_modulus_gpa": 50.656, "shear_modulus_gpa": 27.297, "failures": [], "structure_from_the_learned_potential": {"cubic_cell_side_angstrom": 11.206, "positions_angstrom": {"Hf": [[6.912, 4.276, 5.124], [5.84, 8.25, 3.492], [7.505, 2.987, 0.774], [5.085, 10.796, 9.782], [10.008, 4.066, 2.639], [1.772, 10.294, 0.159], [4.422, 10.011, 6.148], [3.968, 2.275, 1.734], [9.016, 9.532, 10.929], [1.437, 8.418, 5.341], [9.648, 10.516, 7.49], [9.201, 8.12, 2.802], [9.803, 0.791, 1.974], [3.194, 10.871, 2.969], [10.821, 5.953, 7.832], [1.347, 2.749, 4.371], [3.374, 8.371, 8.781]], "O": [[2.929, 8.449, 6.686], [11.057, 9.108, 10.965], [5.947, 0.032, 0.295], [3.196, 10.396, 9.858], [2.035, 6.707, 1.339], [1.144, 4.831, 8.354], [4.989, 9.7, 8.042], [2.641, 9.215, 1.794], [9.437, 2.654, 1.278], [8.172, 4.888, 1.178], [4.796, 8.319, 10.199], [9.302, 0.406, 10.935], [0.836, 1.512, 5.789], [9.864, 5.133, 6.247], [0.468, 10.859, 1.904], [2.755, 4.111, 4.949], [11.077, 2.33, 3.001], [3.746, 3.946, 8.918], [9.165, 9.906, 1.754], [10.973, 8.738, 3.643], [4.707, 1.415, 9.174], [4.452, 7.406, 2.378], [6.414, 9.79, 2.438], [8.091, 10.242, 6.324], [3.664, 4.053, 2.551], [0.22, 10.016, 6.267], [2.277, 7.522, 3.838], [5.345, 0.459, 5.656], [7.971, 2.583, 10.15], [10.608, 2.359, 9.475], [9.002, 6.008, 8.64], [0.335, 6.809, 5.829], [2.169, 4.77, 10.782], [5.551, 2.9, 0.84], [9.844, 6.302, 3.655], [8.357, 7.728, 6.785], [6.566, 6.571, 11.141], [0.369, 0.363, 8.049], [0.277, 7.778, 8.426], [2.724, 11.046, 6.629], [0.203, 6.457, 10.621], [5.274, 5.366, 4.404], [9.427, 9.396, 8.973], [7.15, 9.09, 10.342], [6.552, 7.097, 8.605], [7.151, 5.46, 6.65], [0.167, 4.838, 1.422], [5.99, 8.587, 5.638], [1.993, 8.415, 10.272], [2.713, 1.602, 3.422], [7.998, 8.58, 4.288], [4.057, 2.398, 6.848], [8.94, 7.493, 0.78], [4.238, 9.58, 4.11], [3.043, 0.518, 1.058], [10.121, 0.051, 3.849], [5.049, 0.765, 2.658], [7.263, 7.012, 2.517], [2.108, 2.066, 8.689], [0.164, 4.465, 4.263], [8.316, 3.919, 3.801], [1.6, 10.325, 4.192], [6.716, 2.689, 6.303], [3.156, 6.444, 8.836], [5.103, 2.927, 4.477], [7.617, 1.094, 1.991], [8.826, 0.857, 8.348], [0.895, 0.653, 10.602]], "Si": [[0.137, 10.314, 3.431], [0.739, 1.456, 9.249], [2.866, 7.644, 2.335], [10.629, 5.72, 4.963], [6.324, 0.081, 1.858], [0.469, 7.929, 10.02], [9.167, 1.588, 9.733], [1.168, 0.156, 6.583], [1.154, 5.647, 0.499], [7.698, 6.428, 1.052], [3.685, 2.415, 8.419], [6.29, 7.744, 10.058], [4.109, 4.263, 4.104], [5.31, 2.035, 5.887], [2.543, 4.996, 9.191], [7.765, 6.487, 7.705], [7.608, 8.806, 5.847]]}}, "structure_relaxed_by_dft": {"cubic_cell_side_angstrom": 11.191, "positions_angstrom": {"Hf": [[6.889, 4.266, 5.091], [5.822, 8.208, 3.499], [7.501, 2.986, 0.805], [5.106, 10.771, 9.773], [10.0, 4.074, 2.626], [1.769, 10.273, 0.16], [4.424, 9.976, 6.135], [3.938, 2.273, 1.751], [9.004, 9.535, 10.923], [1.431, 8.398, 5.335], [9.637, 10.506, 7.479], [9.189, 8.114, 2.794], [9.793, 0.8, 1.994], [3.196, 10.854, 2.976], [10.806, 5.937, 7.821], [1.344, 2.749, 4.374], [3.367, 8.381, 8.759]], "O": [[2.937, 8.439, 6.662], [11.035, 9.09, 10.963], [5.946, 0.038, 0.311], [3.212, 10.384, 9.865], [2.01, 6.719, 1.315], [1.165, 4.82, 8.312], [4.997, 9.687, 8.029], [2.645, 9.208, 1.793], [9.437, 2.654, 1.274], [8.189, 4.889, 1.175], [4.781, 8.312, 10.186], [9.29, 0.416, 10.935], [0.845, 1.501, 5.784], [9.848, 5.099, 6.242], [0.481, 10.835, 1.913], [2.739, 4.122, 4.973], [11.077, 2.33, 2.994], [3.766, 3.946, 8.887], [9.16, 9.903, 1.767], [10.952, 8.724, 3.655], [4.714, 1.407, 9.162], [4.447, 7.387, 2.351], [6.408, 9.765, 2.452], [8.061, 10.232, 6.326], [3.595, 4.06, 2.557], [0.222, 9.992, 6.268], [2.266, 7.5, 3.825], [5.311, 0.45, 5.595], [7.949, 2.584, 10.158], [10.594, 2.375, 9.473], [8.986, 5.993, 8.633], [0.308, 6.805, 5.828], [2.179, 4.763, 10.753], [5.552, 2.898, 0.914], [9.824, 6.285, 3.641], [8.367, 7.709, 6.77], [6.566, 6.56, 11.108], [0.366, 0.368, 8.05], [0.279, 7.778, 8.384], [2.728, 11.014, 6.655], [0.202, 6.443, 10.568], [5.258, 5.394, 4.373], [9.43, 9.385, 8.971], [7.135, 9.091, 10.321], [6.542, 7.105, 8.574], [7.133, 5.457, 6.618], [0.173, 4.826, 1.402], [5.984, 8.555, 5.643], [1.979, 8.42, 10.241], [2.711, 1.596, 3.441], [7.99, 8.558, 4.286], [4.053, 2.379, 6.828], [8.938, 7.491, 0.771], [4.225, 9.533, 4.104], [3.023, 0.525, 1.071], [10.119, 0.058, 3.868], [5.032, 0.756, 2.67], [7.254, 7.005, 2.502], [2.118, 2.065, 8.698], [0.164, 4.461, 4.257], [8.281, 3.897, 3.753], [1.608, 10.295, 4.202], [6.715, 2.666, 6.261], [3.152, 6.452, 8.816], [5.081, 2.954, 4.46], [7.612, 1.092, 2.011], [8.815, 0.853, 8.35], [0.885, 0.653, 10.605]], "Si": [[0.144, 10.299, 3.441], [0.739, 1.464, 9.251], [2.86, 7.633, 2.32], [10.601, 5.709, 4.959], [6.318, 0.078, 1.878], [0.457, 7.929, 9.984], [9.153, 1.599, 9.731], [1.173, 0.149, 6.59], [1.154, 5.641, 0.472], [7.696, 6.422, 1.038], [3.696, 2.408, 8.404], [6.275, 7.74, 10.033], [4.075, 4.297, 4.1], [5.298, 2.024, 5.853], [2.558, 4.994, 9.16], [7.753, 6.47, 7.687], [7.602, 8.79, 5.842]]}}, "run_times": ["melt and quench on the learned potential PET-MAD-S 1.6 (with VASP's single points, to correct its pressure), 6 runs (102 atoms): 4,829 to 7,569 s each on 4 vCPUs (AMD EPYC, Intel Xeon).", "r²SCAN+rVV10 relaxation in VASP, 6 runs (102 atoms): 262 to 833 s each on 16 vCPUs (AMD EPYC, Intel Xeon).", "r²SCAN response to a field in VASP, 4 runs (102 atoms): 853 to 3,850 s each on 16 vCPUs (AMD EPYC, Intel Xeon).", "r²SCAN+rVV10 force constants in VASP, 4 runs (102 atoms): 525 to 1,025 s each on 16 vCPUs (AMD EPYC).", "r²SCAN+rVV10 elastic constants in VASP, 6 runs (102 atoms): 899 to 1,337 s each on 16 vCPUs (AMD EPYC, Intel Xeon).", "HSE06 levels in VASP, 4 runs (102 atoms): 118 to 274 s each on 16 vCPUs (AMD EPYC, Intel Xeon).", "r²SCAN optical spectrum in VASP, 4 runs (102 atoms): 418 to 802 s each on 16 vCPUs (AMD EPYC, Intel Xeon)."]}